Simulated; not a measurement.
{"material": "amorphous In₇₂Mg₂₈ oxide", "nominal_atomic_percent": {"In": 30.51, "Mg": 11.86, "O": 57.63}, "how_its_cells_were_made": "The learned potential PET-MAD-S 1.6 cooled 6 melts of about 98 atoms (starting temperature 3200 to 3700 K) at 72 to 210 K/ps, with its pressure corrected to DFT's, to 45% of their starting temperature, and then to 300 K in a few ps. VASP, in r²SCAN+rVV10 without spin, then relaxed each glass's atoms and volume at 0 K. Springs kept the hot anions from pairing. So fast a quench leaves more disorder than a real glass has, and the composition may really crystallise or unmix.", "cell": "Number 1 of 6. One cell's values scatter about the glass's.", "atoms_in_the_cell": {"In": 30, "Mg": 12, "O": 57}, "structure": {"method": "A learned potential's quench, last relaxed in r²SCAN+rVV10 by our DFT code.", "cubic_cell_side_angstrom": 10.865, "positions_angstrom": {"In": [[6.57, 5.49, 8.42], [4.4, 5.77, 5.99], [9.46, 3.64, 7.42], [7.38, 4.57, 4.71], [6.52, 10.14, 2.78], [7.82, 0.27, 7.98], [8.62, 10.42, 0.33], [10.21, 2.14, 4.85], [7.41, 4.98, 0.6], [9.77, 10.13, 3.29], [8.74, 8.01, 8.73], [4.92, 9.98, 6.19], [1.01, 6.5, 7.71], [2.25, 10.39, 3.58], [4.92, 7.26, 2.94], [2.42, 2.61, 0.82], [10.01, 2.42, 0.08], [6.31, 7.9, 10.8], [1.56, 4.16, 5.82], [3.2, 6.09, 10.53], [2.34, 4.91, 3.02], [1.99, 1.08, 6.38], [10.72, 5.5, 10.77], [7.56, 8.19, 5.52], [4.48, 2.22, 3.94], [3.98, 10.63, 1.14], [2.87, 0.2, 9.21], [6.23, 2.1, 10.56], [4.83, 2.49, 7.39], [10.42, 6.81, 4.89]], "Mg": [[10.82, 9.66, 6.36], [7.92, 2.05, 2.53], [1.63, 7.62, 2.23], [8.35, 7.12, 2.4], [7.16, 1.23, 5.29], [1.05, 8.35, 10.11], [1.61, 3.3, 8.82], [2.66, 8.03, 5.32], [10.31, 4.5, 2.74], [0.79, 10.71, 0.89], [10.64, 0.09, 9.0], [4.06, 8.12, 8.37]], "O": [[10.51, 9.67, 10.49], [4.25, 7.8, 6.45], [3.55, 3.36, 2.44], [3.44, 6.26, 1.81], [8.06, 3.02, 0.81], [10.49, 7.01, 9.18], [8.32, 9.05, 2.03], [9.89, 0.81, 1.61], [0.68, 9.38, 2.5], [9.0, 1.07, 9.6], [0.91, 7.91, 6.14], [6.58, 6.62, 1.66], [3.1, 2.7, 5.47], [2.64, 5.85, 4.92], [0.42, 2.57, 6.77], [5.26, 1.22, 5.81], [2.91, 10.21, 5.52], [9.45, 9.77, 7.78], [10.55, 5.31, 6.37], [2.18, 4.83, 7.66], [1.28, 6.86, 0.48], [0.37, 0.29, 4.83], [6.87, 0.66, 1.14], [10.37, 3.9, 9.31], [3.05, 8.38, 3.43], [0.55, 6.21, 3.16], [0.8, 3.57, 3.97], [7.44, 9.35, 9.79], [9.52, 8.8, 4.95], [8.4, 6.43, 4.27], [4.15, 1.41, 10.76], [7.67, 4.45, 6.84], [8.7, 1.79, 6.43], [4.6, 0.26, 3.13], [4.97, 6.87, 9.59], [2.44, 9.75, 10.8], [6.49, 2.76, 3.93], [8.07, 0.45, 3.76], [2.5, 4.18, 10.33], [5.24, 8.97, 1.38], [1.04, 1.48, 10.21], [2.96, 1.97, 8.1], [7.76, 6.45, 9.92], [6.01, 8.67, 4.2], [5.01, 4.53, 7.42], [9.25, 5.67, 1.42], [5.6, 5.69, 4.34], [7.0, 10.15, 6.3], [8.98, 3.41, 3.73], [6.33, 1.61, 8.55], [0.41, 3.75, 1.17], [7.34, 7.27, 7.33], [2.38, 7.45, 8.96], [4.38, 10.01, 8.24], [1.22, 10.58, 7.78], [6.08, 4.15, 10.11], [2.19, 0.8, 1.95]]}}, "density": {"method": "The volume that VASP's r²SCAN+rVV10 gave after the learned potential's quench.", "known_error": "It was 4% from the measured density (root mean square) in 45 oxide glasses and dense films.", "g_per_cm3": 6.02}, "thermal_conductivity": {"method": "Calculated by the harmonic theory of Allen and Feldman, in r²SCAN+rVV10 without spin, by our plane-wave PAW DFT code. That relaxed the cell's atoms again at its volume, to 0.003 eV/Å, and found its force constants by perturbation theory, at 500 eV and Γ. They were interpolated to 4×4×4 wavevectors, with the long-ranged forces of the Born charges. A mode's diffusivity sums its couplings to the others by the heat flux, and we gave that sum's delta function a Gaussian's standard deviation of 1.1 meV, which is four spacings of the lower half of the modes. The modes have Bose–Einstein statistics, and the structure is frozen at every temperature. Anharmonicity, the long free paths of sound waves, any electrons' heat and a film's interfaces are left out.", "known_error": "It usually reads low, and it failed its check on films. For about 55 bulk oxide glasses at room temperature, it gave a median 0.8 of the measured value, and 0.65 to 1.1 for eight in ten. About a quarter of those were measured as diffusivities, which we multiplied by our own heat capacities. For 19 oxide and nitride films the median was 0.8 too, but that range was 0.5 to 1.6, and it predicted the changes between one laboratory's films no better than assuming none. In–Zn and In–Ga–Zn oxides read 0.45 to 0.75, and no oxide of Hf or Zr could be checked. Other temperatures are nearly unchecked, and the cold values can be much lower still, as Si₃N₄'s was at 100 K.", "cautions": ["Some of these results are doubtful; see the notes after them."], "at_300_k_w_per_m_k": 0.771, "along_x_y_and_z_at_300_k_w_per_m_k": [0.741, 0.79, 0.783], "by_temperature_w_per_m_k": {"100 K": 0.4, "150 K": 0.544, "200 K": 0.648, "250 K": 0.721, "300 K": 0.771, "400 K": 0.832, "500 K": 0.864, "600 K": 0.883}, "notes_on_the_results": {"cautions": ["In this cell, the Bragg reflections are near or over our limit for a glass, so there may be some crystalline order."]}}, "dielectric_response": {"method": "Perturbation theory in r²SCAN+rVV10 by our DFT code, on a shifted 2×2×2 mesh, with the ions' part from the harmonic modes at Γ. One soft mode can dominate that part in a cell.", "known_error": "These weren't themselves checked against measurements. In 356 oxide cells both constants were a median 2% above those of a method in VASP, whose static constant erred by about 25% against measured oxides. That one was 1.6 to 1.8 times too high for five of nine films with much La or Zr, and only 0.4 to 0.6 of the four highest measured constants, those of Nb₂O₅, SrTa₂O₆, LaLuO₃ and a bismuth borate.", "electronic_dielectric_constant": 4.16, "static_dielectric_constant": 13.8, "mean_born_charges_e": {"In": 3.18, "Mg": 2.02, "O": -2.1}}, "notes_on_the_results": {"remarks": ["2 of the 6 melts showed Bragg peaks at first, and ended amorphous only when cooled again, faster."]}, "run_times": ["r²SCAN+rVV10 relaxation, perturbation theory with a field and Allen–Feldman sums in our DFT code (99 atoms): 606 s on 16 vCPUs (AMD EPYC)."]}